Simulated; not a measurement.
{"formula": "Rb3Cr(O2)4", "space_group": "I-42m", "property": "orbital make-up of the electronic states", "method": {"name": "r²SCAN, with Löwdin's projections of the states", "program": "our DFT code", "known_error": "In our tests on 61 crystals, our DFT code and VASP agreed within 0.05 eV on a centre and 1 point on a share nine times in ten, but another choice of orbitals often changes a share by 10 to 60% of itself, and typically moves a centre by 0.1 eV, or by 0.3 for an early metal's d and 0.7 for a metal's p."}, "notes": ["Our DFT code projects the states on free atoms' orbitals, made orthogonal by Löwdin's method, and our own script averages over energy, so counts and shares are approximate.", "A shell's centre is the mean energy of the middle 80% of its filled states, over all its element's atoms, and its marks are the means around their 10% and 90% points. Its count includes its share of the bonds, so a formally empty shell has one too.", "What a shell has below the lowest energy that is counted, as in the 2s bands of N, O and F, is left out, so its count can be short.", "Energies are from the valence-band top, and states are counted down to −12 eV, or −17 for Rb 4p. A shell may have gaps between its marks, so its centre is a mean and needn't be a level. Weight in a distant band can pull a mark far out, and the centre too.", "The shares of the highest filled and the lowest empty state are means over any states that are degenerate with them. Those within 0.3 eV can differ, since a flatter band nearby can outweigh that state.", "The rest of the states lies in shells that aren't named, such as most elements' outer s, or in no orbital, as between the atoms. Most metals' empty p shells aren't projected on, so their neighbours' counts and shares take in part of that weight.", "These states are calculated without spin–orbit coupling, which would split Rb 4p.", "The remaining notes are on the crystal's structure and ground state.", "r²SCAN can choose the wrong magnetic order, or give one to a crystal that really has none."], "caution": "The crystal's structure or ground state is in some doubt; see the notes after the results.", "values": {"filled_shells": {"Rb 4p": {"electrons_per_atom": 6.0, "centre_eV": -9.97, "lower_mark_eV": -10.4, "upper_mark_eV": -9.4}, "Cr 3d": {"electrons_per_atom": 3.9, "centre_eV": -3.14, "lower_mark_eV": -6.0, "upper_mark_eV": -0.6}, "O 2p": {"electrons_per_atom": 4.4, "centre_eV": -3.8, "lower_mark_eV": -6.3, "upper_mark_eV": -0.3}}, "shares_within_0.3_eV_of_the_valence_band_top_percent": {"O 2p": 97, "Cr 3d": 1, "the rest": 2}, "shares_within_0.3_eV_of_the_conduction_band_bottom_percent": {"Cr 3d": 57, "O 2p": 38, "the rest": 5}, "shares_of_the_highest_filled_state_percent": {"O 2p": 98, "Cr 3d": 1, "the rest": 1}, "shares_of_the_lowest_empty_state_percent": {"Cr 3d": 81, "O 2p": 10, "the rest": 9}, "other_spins_edge_below_the_valence_band_top_eV": 0.0, "other_spins_edge_above_the_conduction_band_bottom_eV": 0.03, "top_and_bottom_have_opposite_spins": true}, "structure": {"cell": {"a": 6.979, "c": 7.793}, "sites": [["Rb", "2a", 0, 0, 0], ["Rb", "4d", 0, 0.5, 0.25], ["Cr", "2b", 0, 0, 0.5], ["O", "8i", 0.1288, 0.1288, 0.3245], ["O", "8i", 0.1976, 0.1976, 0.4862]], "relaxed_in": "r²SCAN", "starting_structure": "a calculated one from the Materials Cloud three-dimensional crystals database, as copied in the data set Massive Atomic Diversity"}, "ground_state": {"method": "r²SCAN", "program": "our DFT code", "energy_above_hull_meV_per_atom": 231, "magnetic_order": "ferromagnetic", "kind_of_order_is_decided_in_this_method": false}, "notes_on_the_results": {"notes": ["The highest energy at which Rb 4p holds most of the states is −9.56 eV, and the next band begins 2.60 eV above that.", "The remaining notes are on the crystal's structure and ground state.", "The magnetic order is undecided, since the lowest states are too close to rank with confidence.", "The gap depends on the order: in r²SCAN and on the same k-points, another state, with opposed spins and no net moment, has a gap that is 0.06 eV wider.", "Without a U, the gap in r²SCAN of a compound with moments on an open d shell can be several times too narrow."]}, "run_times": {"this_property": ["Our DFT code, r²SCAN single point with density of states (12 atoms, 5×5×5 k-mesh, 11×11×11 k-mesh for the density of states, spin-polarised): 54 s on 16 vCPUs (Intel Xeon)."]}}